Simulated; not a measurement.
{"material": "I4₁/amd YSi₂(001) on Pnma ZrPtGe(100)", "family": "joints between two conductors", "design": {"substrate": "ZrPtGe", "film": "YSi2", "fit": 1}, "method": "One abrupt interface between two stoichiometric slabs in vacuum, at 0 K, with the film strained to the substrate. Indices are on the axes of each space group's standard setting. Each crystal was relaxed beforehand in r²SCAN+rVV10 in VASP. The learned potential PET-MAD ranked its faces and endings, and with D3 chose the arrangement, and but for magnetic metals and some other magnets set the film's thinning and inner displacements and each slab's far face, which DFT holds as they are. r²SCAN+rVV10 in our DFT code (PAW, 480 eV, dipole correction) relaxed up to 6 Å on each side of the interface, and the same atoms of each slab alone, for up to three pairs of endings. The values are those of the pair with the highest work of separation less the cost of its two cuts, which is the potential's less what the bare slabs gain in DFT.", "check_against_measurements": {"summary": "The works were compared with published values for 30 pairs. The 6 pairs of solid elements, whose values rest on estimated surface energies, were 0.27 J/m² off (root mean square), but the 24 of a metal on a carbide, nitride or boride, mostly measured as liquid drops and then raised by 28% (the median by which the solid metals' calculated surface energies exceed their liquids' measured surface tensions), were 1.3 J/m² too high on average, and their differences hardly beat predicting none (1.15 against 1.26 J/m²). The work functions of 41 faces, nearly all of elements, were 0.31 eV off, and 0.11 eV too low on average. Works between other compounds, and the distance, are unchecked. About a fifth of the library was added after this comparison: most of its magnets, ordered alloys and semimetals, every crystal of over 24 atoms, and those with Pr, Nd or a noble gas.", "properties": {"work of separation": {"bar": "missed, with an error in a change of 1.18 J/m², against a bar of 0.45 and 1.44 for predicting no change", "least_change_taken_as_resolved": "1.45 J/m²"}, "contact potential": {"bar": "missed, with an error in a change of 0.41 eV, against a bar of 0.30 and 0.82 for predicting no change", "least_change_taken_as_resolved": "0.45 eV"}}}, "warnings": ["Nothing tests how far the two crystals would react in time, or whether this interface could be grown. Other faces, endings or oxygen contents can give very different values."], "caution": "Some of these results are doubtful; see the notes after them.", "substrate": {"formula": "ZrPtGe", "space_group": "Pnma", "lattice_lengths_A": [6.677, 3.977, 7.685], "face": "(100)", "cells_in_the_ending": 1, "outer_planes_before_relaxing": "Zr, Zr at 0.4 Å, Pt at 1.1 Å, Ge₂ at 1.9 Å", "on_the_relaxed_bare_face": "each element's outermost atom lies at a depth of 0.0 Å for Zr, 0.9 Å for Pt and 1.4 Å for Ge", "bare_work_function_eV": 3.66}, "film": {"formula": "YSi2", "space_group": "I4_1/amd", "lattice_lengths_A": [3.953, 3.953, 14.593], "face": "(001)", "cells_in_the_ending": 1, "outer_planes_before_relaxing": "Si, Y at 1.2 Å, Si at 2.4 Å", "on_the_relaxed_bare_face": "each element's outermost atom lies at a depth of 0.0 Å for Si and 1.1 Å for Y", "note": "The lattice lengths are the unstrained crystal's, and the bare levels the strained film's.", "bare_work_function_eV": 4.46}, "fit": "2 cells of YSi₂(001) on 1 of ZrPtGe(100), with [010] along [010], in 30.6 Å² and 48 atoms; the film is strained by +0.6% and −2.8% in the plane and +1.7% along its normal", "values": {"work_of_separation_J_per_m2": 3.94, "shortest_distance_across_A": 2.45, "contact_potential_eV": 0.8}, "standard_errors": {}, "definitions": {"work_of_separation_J_per_m2": "The energy to part the interface into two relaxed slabs, with the film still strained.", "shortest_distance_across_A": "The shortest distance between an atom of the substrate and one of the film.", "contact_potential_eV": "The film's work function less the substrate's, on the bare faces that join."}, "search": ["the learned potential PET-MAD, with D3's dispersion, relaxed 30 placings of 3 pairs of endings, and has a work of separation of 3.94 J/m² for this one", "ZrPtGe ends, before relaxing and in one cell of its face, in Zr, Zr at 0.4 Å, Pt at 1.1 Å, Ge₂ at 1.9 Å", "YSi₂ ends, before relaxing and in one cell of its face, in Si, Y at 1.2 Å, Si at 2.4 Å"], "other_endings": ["in the same DFT with ZrPtGe ending in Zr, Pt at 0.8 Å, Ge₂ at 1.5 Å, Pt at 2.2 Å, which ranks 1.27 J/m² behind: contact potential +1.33 eV and work of separation 2.75 J/m², with a bare work function of 3.13 eV for ZrPtGe and Si–Pt nearest across (its joined cell's furthest atom, of Y, moved 0.40 Å)", "in the same DFT with ZrPtGe ending in Pt, Ge₂ at 0.7 Å, Pt at 1.4 Å, Zr at 2.2 Å, which ranks 1.45 J/m² behind: contact potential −0.57 eV and work of separation 2.49 J/m², with a bare work function of 5.03 eV for ZrPtGe and Si–Pt nearest across (its joined cell's furthest atom, of Ge, moved 0.35 Å)"], "bonding": "shortest distance across 2.45 Å (Si–Ge, the film's atom first); contacts within 1.17 times their covalent radii and 0.7 Å of both atoms' shortest: Si–Ge 3.3 per nm² at 2.45 Å, Si–Pt 6.5 per nm² at 2.48 Å, Si–Zr 22.9 per nm² at 2.69–3.05 Å", "structure": {"cell_A": [[3.977, 0.0, 0.0], [0.0, 7.685, 0.0], [0.0, 0.0, 40.32]], "symbols": "Pt Ge Ge Pt Zr Zr Pt Ge Ge Pt Zr Zr Pt Ge Ge Pt Zr Zr Pt Ge Ge Pt Zr Zr Si Y Si Si Y Si Si Y Si Si Y Si Si Y Si Si Y Si Si Y Si Si Y Si", "substrate_atoms": 24, "positions_from_the_learned_potential_A": [[0.99, 4.28, 6.98], [2.99, 2.73, 6.86], [0.99, 6.88, 7.16], [2.98, 0.49, 8.06], [2.99, 5.32, 8.62], [0.99, 2.36, 8.96], [1.0, 7.16, 9.87], [2.98, 0.92, 10.54], [0.99, 4.74, 10.59], [2.98, 3.33, 11.24], [2.98, 6.28, 12.03], [0.99, 1.4, 12.39], [0.99, 4.34, 13.17], [2.98, 2.91, 13.84], [0.99, 6.77, 13.9], [2.98, 0.5, 14.6], [2.98, 5.27, 15.3], [1.0, 2.4, 15.72], [1.0, 7.21, 16.51], [2.98, 0.95, 17.23], [0.99, 4.76, 17.1], [2.98, 3.33, 18.13], [2.98, 6.2, 18.64], [1.0, 1.19, 19.16], [2.98, 6.07, 33.46], [0.99, 4.16, 32.33], [2.98, 6.08, 31.17], [2.98, 4.16, 29.86], [0.99, 6.08, 28.69], [2.98, 4.16, 27.54], [0.99, 4.16, 26.3], [2.98, 6.06, 25.16], [0.99, 3.69, 23.73], [0.99, 6.0, 22.94], [2.98, 4.22, 21.65], [0.99, 4.02, 19.48], [2.98, 2.23, 33.46], [0.99, 0.31, 32.33], [2.98, 2.23, 31.17], [2.98, 0.31, 29.86], [0.99, 2.24, 28.69], [2.98, 0.32, 27.54], [0.99, 0.31, 26.3], [2.98, 2.24, 25.29], [0.99, 0.55, 23.92], [0.99, 2.23, 21.68], [2.98, 0.22, 21.84], [0.99, 6.28, 20.47]], "relaxed_positions_A": [[0.99, 4.28, 6.98], [2.99, 2.73, 6.86], [0.99, 6.88, 7.16], [2.98, 0.49, 8.06], [2.99, 5.32, 8.62], [0.99, 2.36, 8.96], [1.0, 7.16, 9.87], [2.98, 0.92, 10.54], [0.99, 4.74, 10.59], [2.98, 3.33, 11.24], [2.98, 6.28, 12.03], [0.99, 1.4, 12.39], [0.99, 4.34, 13.17], [2.98, 2.91, 13.84], [0.99, 6.77, 13.91], [2.98, 0.5, 14.6], [2.98, 5.27, 15.31], [0.99, 2.41, 15.73], [0.99, 7.24, 16.51], [2.98, 0.97, 17.28], [0.99, 4.79, 17.1], [2.98, 3.34, 18.14], [2.98, 6.23, 18.65], [0.99, 1.2, 19.25], [2.99, 6.01, 33.53], [1.0, 4.09, 32.4], [2.99, 6.01, 31.24], [2.99, 4.09, 29.93], [0.99, 6.01, 28.75], [2.98, 4.09, 27.61], [0.99, 4.09, 26.36], [2.98, 5.99, 25.22], [0.99, 3.67, 23.78], [0.99, 5.9, 22.93], [2.98, 4.06, 21.59], [0.99, 4.06, 19.45], [2.99, 2.16, 33.53], [1.0, 0.25, 32.4], [2.99, 2.17, 31.24], [2.99, 0.25, 29.93], [0.99, 2.17, 28.75], [2.98, 0.25, 27.61], [0.99, 0.25, 26.36], [2.98, 2.17, 25.31], [0.99, 0.43, 23.96], [0.99, 2.06, 21.86], [2.98, 0.09, 21.91], [0.99, 6.27, 20.46]], "largest_force_eV_per_A": 0.046}, "notes_on_the_results": {"warnings": ["The joined cell has rearranged, moving an atom of Si in YSi₂ by 2.0 Å, and another search could end elsewhere."]}, "run_times": ["structure search with the learned potential PET-MAD and D3 (48 atoms): 200 s on 16 vCPUs (AMD EPYC).", "r²SCAN+rVV10 relaxation of a slab in our DFT code, 6 runs (24 to 48 atoms): 35 to 71 s each on 16 vCPUs (AMD EPYC).", "r²SCAN+rVV10 single point of a slab in our DFT code, 7 runs (24 to 48 atoms): 9 to 91 s each on 16 vCPUs (AMD EPYC, Intel Xeon).", "r²SCAN+rVV10 relaxation of a slab in our DFT code (24 atoms): 70 s on 16 vCPUs (AMD EPYC)."]}